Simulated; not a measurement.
{"formula": "Pb2SnSe3", "space_group": "Immm", "property": "electric field gradients and quadrupole couplings", "method": {"name": "r²SCAN+rVV10", "program": "dft", "known_error": "In our tests on 74 crystals, 83 quadrupole couplings of various elements lay typically 10% from the measured ones, and within 25% four times in five, though small ones can be far off."}, "notes": ["The gradients are for atoms at rest. Vzz is the tensor's principal value of largest size. A site's number counts its element's sites in the structure's order.", "Spin–orbit coupling is left out, which can move the gradients at and beside Pb and Sn. In our tests it moved some heavy elements' by next to nothing, and Bi's in Bi₂Se₃ by over half.", "We haven't compared a gradient at Pb with measurement, so the known error doesn't cover it.", "The remaining notes are on the crystal's structure and ground state.", "The ground state's two gaps alone don't show whether spin–orbit coupling has inverted the bands.", "Without spin–orbit coupling, the gap in r²SCAN+rVV10 of a compound of Pb, Bi or Po can be far wider than the real one, as it is in PbTe and Bi₂Te₃."], "structure": {"cell": {"a": 4.306, "b": 6.093, "c": 12.928}, "sites": [["Pb", "4i", 0, 0, 0.3323], ["Sn", "2a", 0, 0, 0], ["Se", "2d", 0.5, 0, 0.5], ["Se", "4j", 0.5, 0, 0.1617]], "relaxed_in": "r²SCAN+rVV10", "starting_structure": "a calculated one from the Alexandria database"}, "values": {"sites": {"Pb": {"Vzz_1e21_V_per_m2": -0.34, "asymmetry": 0.09, "Vzz_axis": "along c"}, "Sn": {"Vzz_1e21_V_per_m2": 0.24, "asymmetry": 0.2}, "Se1": {"Vzz_1e21_V_per_m2": 2.85, "asymmetry": 0.29}, "Se2": {"Vzz_1e21_V_per_m2": -1.46, "asymmetry": 0.35}}}, "ground_state": {"method": "r²SCAN+rVV10", "program": "dft", "energy_above_hull_meV_per_atom": 19, "magnetic_order": "none"}, "notes_on_the_results": {"notes": ["By Löwdin's projections, Pb's p orbital along the axis of Vzz holds 0.54 electrons, and the two across it 0.54 each on average. These counts move charge from anions to cations, so they compare only between sites with like neighbours, and to about 0.03 electron. In our tests an imbalance of under 0.2 electron followed the gradient poorly."]}, "run_times": {"this_property": ["r²SCAN+rVV10 single point with electric field gradients (6 atoms, 240 k-points): 13 s on 4 vCPUs (AMD EPYC).", "r²SCAN+rVV10 single point (6 atoms, 240 k-points): 11 s on 4 vCPUs (AMD EPYC).", "Together these used 96 vCPU-seconds."]}}